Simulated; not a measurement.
{"step": "Ir(CH2CHCHCH2)* + O* → Ir* + CH2CHCHCH2O*", "face": "Ir(211)", "about": "Part of a network of reactions for the thermal atomic layer deposition of Ir on itself. The slab was cut from the crystal at rev-vdW-DF2's lattice (a = 3.859 Å), and is 8.5 Å thick, with its lowest 50% of atoms held. It has (111) terraces three atoms wide, between (100) steps. In rev-vdW-DF2's tests of this slab with Cl, CO and an adatom, a finer k-mesh than the energies' moved an energy of adsorption by up to 0.008 eV (0.4%), a wider cell (where the site was the same) by 0.009 eV (0.5%), and more held layers by 0.02 eV (1.2%), where the percentages are of those energies' mean size.", "method": "Plane-wave PAW DFT in our DFT code. rev-vdW-DF2 made the structures and vibrations, from starts that learned potentials proposed, and r²SCAN+rVV10, optB88-vdW and RPBE are single points on those structures. optB88-vdW is close kin to rev-vdW-DF2, so their agreement shows little, and RPBE has no dispersion, so it binds large fragments too weakly. A star marks what is adsorbed. Each fragment is alone in its cell on a clean face, where a film that grows is crowded and rough. Energies are electronic, with no zero-point energy unless they say so. The slab is Ir72, with its lowest 36 atoms held, in a cell of 1.09 nm² by 25 Å, with a dipole correction. Its k-mesh is 2×2 shifted for structures and 3×3 shifted for energies, which are extrapolated from a Gaussian smearing of 0.2 eV. Each energy had a search for lower electronic states. rev-vdW-DF2's also tested for a magnet, and the other methods have spin only where it found one. Wavenumbers are with the slab held still, so by the reduced mass the stretch of a bond to one of its atoms is too low, by up to about half where that atom is much the lighter. Reactants and products are each at their lowest found, and apart, from runs that aren't among those timed here. Atoms count as bonded within 1.22 times the sum of their covalent radii plus 0.1 Å, and hollows of different stacking aren't told apart.", "search": "The learned potential PET-MAD began 32 scans, and refined the lowest, which it also tried at 24 other places. Another learned potential climbed from 32 copies of the lowest tops. DFT tried 3 of the lowest paths, and a lower one may exist. Moves between sites and conformers are taken to be faster than the step. One calculator jumped between all these structures, which is the likely cause of any warning on its trajectory's energy.", "known_errors": ["Against 15 barriers of small molecules on Ru, Rh, Ir and NiAl, derived from measurements (three are those of functionals that match molecular beams, one of them RPBE), the mean absolute error was 0.41 eV (46% of the mean size) in rev-vdW-DF2, 0.50 (55%) in r²SCAN+rVV10, 0.35 (39%) in optB88-vdW and 0.16 (18%) in RPBE. On average rev-vdW-DF2 put the 7 from the gas 0.56 eV (77%) too low, the 5 splittings on the surface 0.29 eV (31%) too low and the 3 recombinations 0.28 eV (22%) too high. In rev-vdW-DF2, 29 differences between them of over 0.2 eV (0.87 on average) were 58% off, and 86% had the right sign. So rev-vdW-DF2 missed our pass mark (0.2 eV and 25%, with differences under 50% off and 85% right in sign). RPBE met it. Trends between faces are barely tested. No measured case had a halogen, a precursor or a large ligand, or was on Mo or a silicide.", "In all 26 whole reactions that were checked against tabulated enthalpies (of metal halides, carbonyls and RuO₄), all four methods put the way from the gaseous precursor to the film too far uphill, by a mean 1.6 to 1.9 eV a molecule (47% to 57% of the mean size). Their spread doesn't show this error, and how it's shared among the steps is unknown.", "A random 162 steps were searched again on PET-MAD alone, about three times as hard and from another seed. In rev-vdW-DF2 its top was over 0.1 eV lower (about 14% of a typical barrier) in 24, and that much higher in 11. Only 10 of the lower ones were converged saddles that lead to the products, and those were at most 0.5 eV lower.", "As a test of the program alone, VASP made r²SCAN+rVV10 single points on the same structures for 1099 steps of smaller fragments without spin. Its barriers differed from our DFT code's by a mean 0.004 eV (0.6% of their mean size), and by at most 0.03."], "outcome": "The top is a saddle that was converged on DFT's forces, with a negative curvature along its mode. DFT relaxations from its two sides gave the structures before and after it. Those could stop at 0.05 eV/Å, so either may be a shelf and no true minimum. It's the highest point of a path of several stages, not all of which DFT followed.", "reaction_energy_eV": {"rev-vdW-DF2": 0.76, "r²SCAN+rVV10": 0.84, "optB88-vdW": 0.74, "RPBE": 0.75, "range": "0.10 eV, 13% of their mean size (0.10 eV without RPBE)", "signs": "agree"}, "in_rev-vdW-DF2": {"apart": {"Ir(CH2CHCHCH2)*": "Ir to 5 Ir; C to 1 Ir (×3)", "O*": "O to 2 Ir", "Ir*": "Ir to 5 Ir", "CH2CHCHCH2O*": "C to 1 Ir (×3); O to 1 Ir"}, "along_the_path": {"before": {"eV_against_the_top_on_the_structures_mesh": -1.74, "parting_Ir1–C7_Å": 2.31, "forming_C2–O12_Å": 3.35, "bonded": "Ir to 5 Ir; C to 2 Ir; H to 1 Ir; O to 2 Ir"}, "top": {"eV_against_the_top_on_the_structures_mesh": 0.0, "parting_Ir1–C7_Å": 2.09, "forming_C2–O12_Å": 2.09, "bonded": "Ir to 5 Ir; C to 2 Ir; H to 1 Ir; O to 2 Ir"}, "after": {"eV_against_the_top_on_the_structures_mesh": -0.88, "parting_Ir1–C7_Å": 2.16, "forming_C2–O12_Å": 1.45, "bonded": "Ir to 5 Ir; C to 1 Ir; O to 2 Ir"}}, "at_the_top": {"bonds_to_the_slab_Å": {"Ir1–Ir(s)": [2.52, 2.66, 2.66, 2.7, 2.87], "C9–Ir(s)": [2.18, 2.49], "H11–Ir(s)": [1.96], "O12–Ir(s)": [1.99, 1.99]}, "own_bonds_Å": {"Ir1–C5": 2.33, "C2–C5": 1.39, "Ir1–C7": 2.09, "C5–C7": 1.45, "C7–C9": 1.53, "C9–H11": 1.16}, "bader_charge_e": -0.66, "bader_charges_e": {"Ir1": 0.1, "C2": 0.07, "C5": -0.08, "C7": -0.08, "C9": -0.16, "O12": -0.76}, "work_function_eV": {"clean": 5.53, "with_it": 4.64}, "d_band_centre_of_the_bonded_atoms_when_clean_eV": -2.08, "largest_move_of_a_slab_atom_Å": 0.16, "wavenumbers_cm-1": "377i 89 104 134 150 162 230 257 292 352 362 387 425 477 532 609 728 843 902 952 971 1002 1053 1116 1166 1213 1287 1352 1396 1477 2290 2915 2945 2961 3042 3135", "structure_Å": "Ir1 0.00 0.00 0.81; C2 -2.16 0.62 2.96; H3 -1.73 -0.19 3.55; H4 -3.13 0.99 3.28; C5 -1.39 1.37 2.07; H6 -1.99 2.03 1.42; C7 0.02 1.70 2.03; H8 0.64 1.46 2.92; C9 0.21 3.10 1.47; H10 -0.38 3.83 2.06; H11 1.31 3.40 1.73; O12 -3.39 -0.28 1.53; Ir(s) -0.86 0.75 -1.44; Ir(s) 1.28 -1.01 -1.29; Ir(s) 1.63 1.53 -0.71; Ir(s) -2.30 -1.11 0.08; Ir(s) -0.20 -2.75 0.04; Ir(s) -0.47 3.35 -0.59; Ir(s) 1.97 4.11 0.03; Ir(s) -4.43 0.63 0.10"}}, "run_times": ["a search for a fragment's poses with the learned potential PET-MAD (83 atoms): 728 s on 16 vCPUs (Intel Xeon).", "a search for a step's saddles with the learned potential PET-MAD (84 atoms): 2,691 s on 16 vCPUs (AMD EPYC).", "rev-vdW-DF2 search for a saddle and its ends in our DFT code, with the learned potential PET-MAD choosing the steps (84 atoms): 5,214 s on 16 vCPUs (AMD EPYC).", "rev-vdW-DF2 relaxation of a slab in our DFT code (72 atoms): 37 s on 16 vCPUs (AMD EPYC).", "rev-vdW-DF2 single point on a slab in our DFT code, with a search for lower electronic states, 3 runs (72 to 84 atoms): 23 to 533 s each on 16 vCPUs (AMD EPYC, Intel Xeon).", "r²SCAN+rVV10 single point on a slab in our DFT code, with a search for lower electronic states, 2 runs (72 to 84 atoms): 120 to 306 s each on 16 vCPUs (AMD EPYC, Intel Xeon).", "optB88-vdW single point on a slab in our DFT code, with a search for lower electronic states, 2 runs (72 to 84 atoms): 48 to 213 s each on 16 vCPUs (AMD EPYC, Intel Xeon).", "RPBE single point on a slab in our DFT code, with a search for lower electronic states, 2 runs (72 to 84 atoms): 37 to 66 s each on 16 vCPUs (AMD EPYC, Intel Xeon).", "searches for saddles and their ends with a learned potential, and not DFT (84 atoms): 19 s on one shared H100.", "rev-vdW-DF2 force constants of an adsorbate by finite differences in our DFT code, 2 runs (84 atoms): 614 to 886 s each on 16 vCPUs (AMD EPYC, Intel Xeon)."]}